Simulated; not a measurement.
{"step": "a step that breaks Zn37–O210, Zn46–O245, Hf150–O243, Hf150–F264, Hf164–O233, Hf168–O218, Hf174–F264, Hf182–O210 and O213–H265 and forms Ga3–O67, Hf150–O234, Hf158–O210, Hf168–O210, Hf175–F264, Hf182–F264 and O210–H265, which the search gave in place of Zn–O + HF → Zn–F + H–O", "site": "one of the stack's own Zn–O bonds", "place": "0.2 Å into the amorphous HfO₂ from interface 1, amorphous InGaZn₄O₇ under amorphous HfO₂", "stack": "amorphous HfO₂ on amorphous InGaZn₄O₇", "model": "The clean cell has 263 atoms and is 11.0 × 11.0 Å in the plane. It repeats 14 Å of amorphous InGaZn₄O₇ and 12 Å of amorphous HfO₂, with no vacuum. The periodic stack has 14 Å of amorphous InGaZn₄O₇ and 12 Å of amorphous HfO₂, with two abrupt interfaces and no hydrogen. Both glasses were melted and quenched together, with walls to keep their cations from mixing, on the learned potential NEP89, and then annealed on the learned potential PET-MAD, while a restraint kept the layers from polarising along the normal. This one was chosen from 10 that r²SCAN relaxed, by their energies, gaps, built-in fields and odd coordinations. r²SCAN aged it by keeping whichever of 560 local disturbances lowered it, and relaxed its atoms and its period at a fixed area. It is one model of many possible local structures.", "method": "Plane-wave PAW DFT in our DFT code, with waves that fade out about a cutoff of 510 eV and end at 561, the one k-point (¼, ¼, ¼) and 0.01 eV of Gaussian smearing. A model of springs sketched routes for this step, with its possible partners and the sides from which they meet. PET-MAD and another learned potential followed those, and proposed 1 route. The meta-GGA r²SCAN took a single point at each one's top, and relaxed the ends of each, with all atoms free in a fixed lattice. It ran a climbing-image nudged elastic band of five inner images on 1 of them. The screened hybrid HSE06 then relaxed that route's ends and band again. The values in the double range-separated hybrid HISS are single points on HSE06's structures. The values in r²SCAN+rVV10 and the GGA RPBE are single points on r²SCAN's structures. The periodic images of each stage's fitted dipole are removed by this study's own model of layered dielectrics. Every functional's start, top and end were solved with a search for lower electronic states. This is one step at one site of one model, and another mechanism can be lower. The energies have no vibrations, tunnelling or temperature.", "known_errors": "Against 10 measured activation energies of H₂'s reaction with dangling bonds and of the H's loss, with zero-point terms, HSE06 was 0.35 eV off on average (16% of their size). That missed our marks, but beat predicting no change between like cases. The others' mean misses were: HISS 0.36 eV (17%), r²SCAN 0.39 eV (18%). At the Si and Ge of a channel, its barriers counted from H₂ in the gas were on average 0.33 eV too low (21%), and its energies to free an H atom 0.48 eV too high (18%). Some of the measured barriers count from H₂ dissolved in the oxide, which could move that first error by 0.1 eV (6%) either way. Those are all in Si, SiGe, SiC or SiO₂, and no other material's, passivant's or step's energy was checked. In 162 cases drawn at random, a wider search from another seed found a top over 0.1 eV lower in r²SCAN for 11, by up to 1.05 eV (65% of its barrier). In 124 cases, VASP's r²SCAN barrier on the same structures differed by 0.01 eV on average (0.9%).", "notes": ["The path was begun for the named step, so a more direct one between these ends can be much lower.", "In HSE06 and r²SCAN the step between the relaxed ends differs from its name, as O213–H265 also breaks and F264–H265 is parted at both ends.", "In HSE06 and r²SCAN no part of the molecule ends on the bond's own Zn37.", "The two paths differ in whether Hf150–O243, Hf150–O196 and Ga3–O67 change, so some of the functionals' spread may come from that."], "conventions": "The reaction energy is the end's less the start's. Each is this route's own local minimum, with the reactants or the products side by side, and their lowest form can lie well under it. Atoms keep their numbers in the clean stack, but for added ones and the site's own H, which follow those, and z runs across the layers. Each near atom is given in one periodic image, so a bond may cross the cell's edge. An IAO charge is an atom's charge in our DFT code's intrinsic atomic orbitals.", "bonds_in_HSE06": {"broken": ["Zn37–O210", "Zn46–O245", "Hf150–O243", "Hf150–F264", "Hf164–O233", "Hf168–O218", "Hf174–F264", "Hf182–O210", "O213–H265"], "formed": ["Ga3–O67", "Hf150–O234", "Hf158–O210", "Hf168–O210", "Hf175–F264", "Hf182–F264", "O210–H265"]}, "barrier_eV": {"HSE06": 1.59, "HISS": 1.61, "r²SCAN": 1.6, "r²SCAN+rVV10": 1.64, "RPBE": 1.77}, "reverse_barrier_eV": {"HSE06": 1.21, "HISS": 1.35, "r²SCAN": 1.23, "r²SCAN+rVV10": 1.23, "RPBE": 1.0}, "reaction_energy_eV": {"HSE06": 0.37, "HISS": 0.26, "r²SCAN": 0.37, "r²SCAN+rVV10": 0.41, "RPBE": 0.77}, "eV over the neutral site alone and HF in the gas": {"start": {"HSE06": -0.92, "HISS": -1.09, "r²SCAN": -1.2, "r²SCAN+rVV10": -1.44, "RPBE": -0.33}, "top": {"HSE06": 0.67, "HISS": 0.52, "r²SCAN": 0.4, "r²SCAN+rVV10": 0.2, "RPBE": 1.44}, "end": {"HSE06": -0.54, "HISS": -0.83, "r²SCAN": -0.82, "r²SCAN+rVV10": -1.03, "RPBE": 0.44}}, "agreement_of_the_functionals": {"spread_of_the_barrier": "0.18 eV, or 11% of HSE06's barrier", "all_give_the_reaction_energy_one_sign": true}, "paths": {"HSE06": {"distance_along_it_angstrom": [0.0, 1.59, 3.06, 4.9, 6.1, 7.22, 8.48], "uncorrected_energy_eV": [0.0, 0.93, 1.15, 1.58, 1.28, 0.8, 0.37], "lengths_angstrom": {"Ga3–O67": [2.71, 2.7, 2.27, 2.24, 2.24, 2.24, 2.28], "Zn37–O210": [2.18, 2.44, 2.53, 3.07, 3.56, 3.7, 3.89], "Zn37–F264": [4.93, 4.91, 4.49, 3.36, 3.13, 2.93, 2.37], "Zn46–O245": [2.16, 2.11, 2.28, 2.69, 2.7, 2.69, 2.65], "Hf150–O234": [2.97, 2.98, 2.82, 2.39, 2.32, 2.34, 2.38], "Hf150–O243": [2.83, 2.87, 2.96, 3.23, 3.26, 3.22, 3.18], "Hf150–F264": [2.14, 2.12, 2.31, 3.52, 3.74, 3.96, 4.54], "Hf158–O210": [3.32, 3.13, 2.94, 2.54, 2.39, 2.28, 2.24], "Hf164–O233": [2.46, 2.58, 2.89, 3.02, 3.08, 3.08, 2.97], "Hf168–O210": [3.94, 4.0, 3.78, 2.97, 2.34, 2.29, 2.2], "Hf168–O218": [2.6, 2.79, 3.02, 3.21, 3.34, 3.31, 3.2], "Hf174–F264": [2.27, 2.18, 2.13, 2.13, 2.24, 2.53, 3.37], "Hf175–F264": [3.34, 3.34, 2.95, 2.22, 2.12, 2.07, 2.08], "Hf182–O210": [2.02, 2.18, 2.27, 2.62, 3.28, 3.22, 3.28], "Hf182–F264": [4.07, 4.11, 3.9, 3.28, 3.22, 2.82, 2.24], "O210–H265": [2.64, 1.0, 0.98, 0.98, 0.98, 0.99, 0.99], "O213–H265": [0.98, 1.69, 2.0, 1.75, 1.69, 2.64, 2.68], "F264–H265": [1.7, 2.26, 1.89, 1.73, 2.32, 2.73, 2.17]}}, "r²SCAN": {"distance_along_it_angstrom": [0.0, 1.56, 2.93, 4.68, 5.92, 6.98, 8.12], "uncorrected_energy_eV": [0.0, 0.95, 1.27, 1.6, 1.27, 0.77, 0.37], "lengths_angstrom": {"Zn37–O210": [2.18, 2.43, 2.51, 3.07, 3.59, 3.71, 3.89], "Zn37–F264": [4.93, 4.92, 4.33, 3.34, 3.11, 2.86, 2.37], "Zn46–O245": [2.16, 2.12, 2.37, 2.71, 2.71, 2.7, 2.65], "Hf150–O196": [2.49, 2.48, 2.64, 2.88, 2.94, 2.91, 2.83], "Hf150–O234": [2.94, 2.95, 2.77, 2.41, 2.34, 2.36, 2.41], "Hf150–F264": [2.14, 2.12, 2.46, 3.54, 3.77, 4.03, 4.54], "Hf158–O210": [3.32, 3.15, 2.96, 2.59, 2.39, 2.29, 2.25], "Hf164–O233": [2.47, 2.6, 2.85, 3.01, 3.08, 3.08, 2.98], "Hf168–O210": [3.95, 4.01, 3.74, 2.92, 2.3, 2.28, 2.2], "Hf168–O218": [2.61, 2.79, 3.03, 3.23, 3.34, 3.3, 3.19], "Hf174–F264": [2.25, 2.18, 2.11, 2.14, 2.27, 2.63, 3.38], "Hf175–F264": [3.35, 3.33, 2.82, 2.21, 2.11, 2.07, 2.09], "Hf182–O210": [2.02, 2.17, 2.26, 2.61, 3.3, 3.21, 3.28], "Hf182–F264": [4.08, 4.12, 3.78, 3.26, 3.17, 2.71, 2.23], "O210–H265": [2.64, 1.02, 0.99, 0.99, 0.98, 0.99, 1.0], "O213–H265": [0.98, 1.57, 2.05, 1.72, 1.75, 2.67, 2.69], "F264–H265": [1.71, 2.32, 1.78, 1.79, 2.39, 2.64, 2.16]}}}, "hydrogen's_vibrations_in_r²SCAN": {"moving_atoms_with_all_others_held": ["H265"], "harmonic_modes_per_cm": {"start": [713, 1012, 3349], "top": [838, 1301, 3086], "end": [952, 1247, 2980]}, "note": "The top's unstable mode needs atoms that are held here, so it isn't among these, and the top's zero-point term keeps a mode too many.", "zero_point_energy_to_add_eV": {"barrier": {"H": 0.009, "D": 0.007}, "reverse_barrier": {"H": 0.003, "D": 0.002}, "reaction_energy": {"H": 0.006, "D": 0.005}}}, "rates": {"about": "Estimates as (kT/h) exp(−barrier/kT), with any zero-point term above, and with no entropy or tunnelling. They are for atoms that already lie as at that end, so the supply of a reactant isn't in them. A barrier under 0.15 eV has none, nor has a path with no top between its ends, or an end that is held or that lies over a dip. The isotope ratio is from the harmonic partition functions of the modes above. An error of 0.1 eV is a factor of 18 at 125 °C, and of 6 at 400 °C.", "forward at 125 °C": {"log10_per_second": {"HSE06": -7.3, "HISS": -7.6, "r²SCAN": -7.4, "r²SCAN+rVV10": -8.0, "RPBE": -9.6}, "spread_in_decades": 2.3, "rate_over_that_with_D_for_every_moving_H": 1.0}, "forward at 400 °C": {"log10_per_second": {"HSE06": 1.2, "HISS": 1.0, "r²SCAN": 1.1, "r²SCAN+rVV10": 0.8, "RPBE": -0.2}, "spread_in_decades": 1.4, "rate_over_that_with_D_for_every_moving_H": 1.0}, "reverse at 125 °C": {"log10_per_second": {"HSE06": -2.4, "HISS": -4.2, "r²SCAN": -2.7, "r²SCAN+rVV10": -2.7, "RPBE": 0.2}, "spread_in_decades": 4.4, "rate_over_that_with_D_for_every_moving_H": 1.0}, "reverse at 400 °C": {"log10_per_second": {"HSE06": 4.1, "HISS": 3.0, "r²SCAN": 3.9, "r²SCAN+rVV10": 3.9, "RPBE": 5.6}, "spread_in_decades": 2.6, "rate_over_that_with_D_for_every_moving_H": 1.0}}, "electrons_in_HSE06": {"gap of amorphous InGaZn₄O₇, eV": 2.47, "start": {"iao_charges": {"F264": -0.53, "H265": 0.38, "Zn37": 1.5, "O210": -0.84}}, "top": {"iao_charges": {"F264": -0.54, "H265": 0.35, "Zn37": 1.49, "O210": -0.79}}, "end": {"iao_charges": {"F264": -0.54, "H265": 0.36, "Zn37": 1.5, "O210": -0.72}}}, "ends_in_HSE06": {"start": [{"atom": "F264", "bonds_angstrom": {"Hf150": 2.135, "Hf174": 2.266}, "bond_angles_degrees": [103.8]}, {"atom": "H265", "bonds_angstrom": {"O213": 0.977}}, {"atom": "Zn37", "bonds_angstrom": {"O117": 2.025, "O127": 2.054, "O220": 2.085, "O137": 2.09, "O210": 2.179}}, {"atom": "O210", "bonds_angstrom": {"Hf175": 1.957, "Hf182": 2.022, "Zn37": 2.179}, "bond_angles_degrees": [97.3, 99.0, 162.4]}], "end": [{"atom": "F264", "bonds_angstrom": {"Hf175": 2.081, "Hf182": 2.243}, "bond_angles_degrees": [142.5]}, {"atom": "H265", "bonds_angstrom": {"O210": 0.993}}, {"atom": "Zn37", "bonds_angstrom": {"O117": 1.998, "O137": 2.043, "O127": 2.049, "O220": 2.07}, "bond_angles_degrees": [95.2, 99.0, 100.4, 109.9, 111.4, 134.9]}, {"atom": "O210", "bonds_angstrom": {"H265": 0.993, "Hf175": 2.083, "Hf168": 2.204, "Hf158": 2.243}, "bond_angles_degrees": [90.6, 96.2, 106.1, 107.5, 109.5, 143.1]}]}, "near_atoms_in_HSE06_angstrom": {"start": {"H265": [1.36, -0.15, 1.01], "O210": [-0.41, -0.5, -0.93], "F264": [2.31, 1.09, 0.35], "O213": [0.61, -0.57, 1.49], "Hf175": [-0.42, 1.35, -1.56], "Hf182": [-0.18, -2.13, 0.24], "Hf158": [-0.65, 1.1, 1.98], "O195": [0.02, 2.14, 0.28], "O117": [0.71, -2.64, -1.67], "O77": [-2.22, -0.29, 1.7], "O136": [-2.21, -2.31, 0.08], "Zn37": [-0.4, -1.46, -2.88], "O220": [-0.44, 0.51, -3.56], "O139": [-2.31, 2.19, 1.68], "O243": [1.44, 1.89, -1.99], "O131": [-3.1, 0.25, -1.32], "Hf168": [-3.76, 0.74, 0.74], "Zn32": [2.61, -2.12, -1.95], "O81": [3.4, -0.87, -0.59], "Hf174": [3.27, 0.88, -1.69], "O190": [2.25, -0.33, -3.06], "O236": [-1.58, 2.94, -1.98], "O233": [-1.1, -2.88, 2.1], "O127": [-2.24, -2.34, -2.65], "Hf150": [1.88, 3.17, 0.49], "Hf162": [-3.71, -1.99, -1.17], "O245": [3.9, 2.65, -0.71], "O228": [3.67, 0.16, 2.67], "Hf164": [-3.04, -1.68, 3.03], "O239": [3.43, 2.96, 1.88], "O137": [0.15, -2.53, -4.59], "O218": [-4.87, -0.93, 2.4], "O234": [3.96, 5.29, 0.48], "Zn46": [4.9, 3.63, -2.36], "O67": [0.78, 4.7, -10.08], "Ga3": [2.25, -5.16, -12.05]}, "top, those over 0.1 Å from the start": {"H265": [0.0, 0.0, 0.0], "O210": [-0.91, 0.13, -0.36], "F264": [1.5, 0.37, -0.79], "O213": [0.47, -0.61, 1.58], "Hf175": [-0.15, 1.67, -1.48], "Hf182": [-0.09, -2.19, 0.52], "O195": [0.42, 2.4, 0.34], "O117": [0.65, -2.32, -1.5], "O77": [-2.4, -0.3, 1.91], "O136": [-2.09, -2.37, 0.2], "Zn37": [-0.34, -1.42, -2.95], "O220": [-0.44, 0.57, -3.39], "O139": [-2.23, 2.19, 1.54], "O243": [1.56, 2.19, -2.33], "O131": [-3.33, 0.14, -1.4], "Hf168": [-3.63, 0.76, 0.63], "Zn32": [2.63, -1.93, -1.89], "O81": [3.66, -0.71, -0.62], "Hf174": [3.26, 0.96, -1.84], "O236": [-1.44, 3.1, -1.94], "O233": [-0.82, -3.22, 2.15], "Hf150": [2.05, 3.58, 0.54], "Hf162": [-3.62, -2.01, -1.08], "O245": [3.7, 2.53, -0.57], "Hf164": [-3.25, -1.7, 3.1], "O137": [0.23, -2.45, -4.61], "O218": [-5.15, -1.18, 2.69], "O234": [3.84, 5.17, 0.48], "Zn46": [5.02, 3.8, -2.53], "O67": [0.94, 4.78, -10.3], "Ga3": [2.15, -5.28, -11.93]}, "end, those over 0.1 Å from the start": {"H265": [-1.6, -0.24, -0.2], "O210": [-1.54, 0.74, -0.05], "F264": [0.39, -0.38, -1.04], "O213": [0.42, -0.57, 1.53], "Hf175": [-0.23, 1.57, -1.44], "Hf182": [0.07, -2.1, 0.36], "O195": [0.55, 2.2, 0.32], "O117": [0.75, -2.6, -1.76], "O77": [-2.49, -0.28, 1.97], "O136": [-1.86, -1.88, -0.14], "Zn37": [-0.33, -1.49, -3.01], "O220": [-0.47, 0.54, -3.42], "O139": [-2.27, 2.27, 1.75], "O243": [1.59, 1.95, -2.16], "O131": [-3.41, 0.11, -1.51], "Hf168": [-3.63, 0.78, 0.64], "Zn32": [2.65, -2.02, -1.98], "O81": [3.43, -0.63, -0.57], "Hf174": [3.38, 0.95, -1.88], "O236": [-1.42, 3.08, -1.92], "O233": [-0.9, -3.04, 1.99], "O127": [-2.18, -2.32, -2.74], "Hf150": [2.09, 3.52, 0.56], "Hf162": [-3.6, -1.95, -1.15], "O245": [3.79, 2.49, -0.56], "Hf164": [-3.28, -1.68, 3.13], "O137": [0.23, -2.5, -4.69], "O218": [-5.18, -1.15, 2.67], "O234": [3.84, 5.13, 0.49], "Zn46": [5.05, 3.8, -2.5], "O67": [0.94, 4.77, -10.28], "Ga3": [2.17, -5.27, -11.94]}}, "run_times": ["r²SCAN relaxation in our DFT code (263 atoms): 108 s on 16 vCPUs (AMD EPYC).", "r²SCAN single point with a search for lower states in our DFT code, 4 runs (263 to 265 atoms): 173 to 411 s each on 32 vCPUs (AMD EPYC, Intel Xeon).", "sketches of the reaction's routes from a model of springs: 4 s on 2 vCPUs (AMD EPYC).", "searches for saddles and their ends with a learned potential, and not DFT (265 atoms): 45 s on one shared H100.", "search of the reaction's routes with the learned potential PET-MAD (265 atoms): 1,352 s on 16 vCPUs (AMD EPYC).", "r²SCAN single point in our DFT code (265 atoms): 122 s on 16 vCPUs (Intel Xeon).", "r²SCAN relaxation of a reaction's end in our DFT code, 2 runs (265 atoms): 176 to 237 s each on 16 vCPUs (AMD EPYC).", "r²SCAN elastic band in our DFT code (265 atoms): 1,727 s on 32 vCPUs (Intel Xeon).", "HSE06 relaxation in our DFT code (263 atoms): 42 s on one H200.", "HSE06 single point with a search for lower states in our DFT code (263 atoms): 1,211 s on 32 vCPUs (AMD EPYC).", "HSE06 relaxation of a reaction's end in our DFT code, 2 runs (265 atoms): 24 to 35 s each on one H200.", "HSE06 elastic band in our DFT code (265 atoms): 132 s on one H200.", "HSE06 single point with a search for lower states in our DFT code, 3 runs (265 atoms): 60 to 72 s each on one H200.", "HISS single point with a search for lower states in our DFT code, 3 runs (265 atoms): 82 to 91 s each on one H200.", "HISS single point with a search for lower states in our DFT code (263 atoms): 1,617 s on 32 vCPUs (AMD EPYC).", "RPBE single point with a search for lower states in our DFT code, 4 runs (263 to 265 atoms): 125 to 232 s each on 32 vCPUs (AMD EPYC, Intel Xeon).", "r²SCAN+rVV10 single point with a search for lower states in our DFT code, 4 runs (263 to 265 atoms): 114 to 292 s each on 32 vCPUs (AMD EPYC, Intel Xeon).", "r²SCAN displacements of hydrogen in our DFT code, 3 runs (265 atoms): 261 to 334 s each on 16 vCPUs (AMD EPYC)."]}